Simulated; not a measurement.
{"formula": "Ag2In2SiS6", "space_group": "Cc", "property": "piezoelectric response", "method": {"name": "r²SCAN, from the Berry phases and stresses of strained cells, the Born charges and the vibrations at Γ, at 0 K", "program": "dft", "known_error": "In our tests of r²SCAN on three crystals like wurtzite, d₃₃ was 2 to 20% from the measured one, and a soft crystal's coefficients, or those whose electrons' and atoms' parts largely cancel, can be much further off."}, "notes": ["The coefficients are the independent ones of one domain, in Voigt's notation, with x along a and y in the plane of a and b. e is for a held strain, and d for a free crystal. Both change sign in the inverted crystal.", "The remaining notes are on the crystal's structure and ground state.", "r²SCAN puts Cu's and Ag's filled d levels too high, so such a compound's gap is typically 0.6 to 1.1 eV too narrow, and can close."], "structure": {"cell": {"a": 12.247, "b": 7.209, "c": 12.225, "beta": 109.39}, "sites": [["Ag", "4a", 0, 0.0871, 0], ["Ag", "4a", 0.1998, 0.2908, 0.6515], ["In", "4a", 0.019, 0.4055, 0.3023], ["In", "4a", 0.3388, 0.0616, 0.0001], ["Si", "4a", 0.2722, 0.2327, 0.2445], ["S", "4a", 0.0087, 0.2633, 0.4838], ["S", "4a", 0.2021, 0.2564, 0.0613], ["S", "4a", 0.2011, 0.003, 0.7994], ["S", "4a", 0.2231, 0.474, 0.3183], ["S", "4a", 0.393, 0.2293, 0.6156], ["S", "4a", 0.4551, 0.2401, 0.2957]], "relaxed_in": "r²SCAN", "starting_structure": "a calculated one from the Materials Project"}, "values": {"largest_longitudinal_e_C_per_m2": 0.4, "largest_longitudinal_d_pC_per_N": 9.3, "largest_shear_d_pC_per_N": 13.2, "size_of_hydrostatic_d_pC_per_N": 2.7, "largest_longitudinal_g_mV_m_per_N": 100, "largest_thickness_coupling_k2_percent": 2.9, "largest_shear_thickness_coupling_k2_percent": 2.7, "largest_clamped_film_e31f_C_per_m2": 0.23, "largest_harvesting_figure_GPa": 0.6, "e_C_per_m2": {"e11": 0.1, "e12": -0.05, "e13": -0.13, "e15": 0.01, "e24": 0.12, "e26": -0.12, "e31": 0.01, "e32": 0.06, "e33": -0.34, "e35": -0.14}, "d_pC_per_N": {"d11": 2.8, "d12": -1.3, "d13": -2.5, "d15": 0.5, "d24": 5.9, "d26": -5.8, "d31": 0.0, "d32": 5.0, "d33": -7.5, "d35": -8.0}, "elastic_constants_GPa": {"C11": 69.3, "C12": 29.9, "C13": 22.0, "C22": 53.7, "C23": 26.7, "C33": 64.2, "C44": 16.8, "C55": 19.6, "C66": 17.0, "C15": -2.8, "C25": 0.9, "C35": -1.5, "C46": -3.5}}, "ground_state": {"method": "r²SCAN", "program": "dft", "energy_above_hull_meV_per_atom": 0, "magnetic_order": "none"}, "notes_on_the_results": {"notes": ["The longitudinal e is largest in size along (x, y, z) = (0.29, 0.00, 0.96), at −0.40 C/m². Of that, +0.35 comes from the electrons with the atoms held, and −0.75 from the atoms' shifts.", "A plate's most nearly longitudinal thickness vibration has a coupling k² of up to 2.9%, with the plate's normal along (x, y, z) = (0.33, 0.00, 0.94). Along it, the static permittivity with the cell held is 10.0, and the stiffness against stretching is 62 GPa. A shear thickness vibration's k² is up to 2.7%, with the normal along (x, y, z) = (0.18, 0.59, 0.79). Its motion is along (x, y, z) = (−0.26, 0.82, −0.50), with an e of 0.19 C/m² in size and a stiffness at zero field of 15.2 GPa. The static permittivity along that normal is 9.7.", "In a film that its substrate holds in the plane, the transverse coefficient e₃₁,f, which is the charge on its faces for a stretch in the plane, is up to 0.23 C/m² in size, with the film's normal along (x, y, z) = (−0.51, 0.58, 0.64). With that normal, e₃₁,f is −0.23 C/m² for a stretch along (x, y, z) = (0.73, −0.10, 0.67), against −0.08 for one across that. Of the −0.23, +0.39 comes from the electrons with the atoms held, and −0.62 from the atoms' shifts. The harvesting figure e₃₁,f²/ε is up to 0.60 GPa, with the normal along (x, y, z) = (−0.48, 0.62, 0.62), where the film's relative permittivity is 10.2.", "In size, the largest longitudinal d is 9.3 pC/N, along (x, y, z) = (0.30, 0.00, 0.95). The largest voltage coefficient g of a plate with electrodes on its faces, which is d over the free crystal's permittivity, both along its normal, is 100 mV m/N, along (x, y, z) = (0.32, 0.00, 0.95). The largest shear coefficient of any cut is 13.2 pC/N in size, with the field along (x, y, z) = (0.00, 0.52, 0.86), and the shear in a plane that contains the field. The hydrostatic coefficient, which is the polarisation that an equal pressure on all sides gives, is 2.7 pC/N in size."]}, "run_times": {"this_property": ["r²SCAN DFPT Γ-point phonons, permittivity and Born charges with their ground state (22 atoms, 63 k-points, further k-points of its own for the field's response): 4.5 min on 16 vCPUs (AMD EPYC).", "r²SCAN single point with Berry-phase polarisation, 9 runs (22 atoms, 75 k-points): 78 s to 2.1 min each on 16 vCPUs (AMD EPYC), summing to 15 min.", "Together these used 5.3 vCPU-hours."]}}